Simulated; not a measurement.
{"formula": "LaZr2Zn9", "space_group": "R-3m", "property": "electric field gradients and quadrupole couplings", "method": {"name": "r²SCAN", "program": "dft", "known_error": "In our tests on 74 crystals, none a known magnet or with a U, 83 quadrupole couplings lay typically 10% from the measured ones, but small ones can be far off, and in four salts with nearly degenerate d orbitals Fe's Mössbauer splittings were mostly 1.6 to 3 times too large."}, "notes": ["The gradients are for atoms at rest. Vzz is the tensor's principal value of largest size. A coupling is the size of eQVzz/h, for the isotope's tabulated quadrupole moment Q (Stone, IAEA, INDC(NDS)-0833, 2021). A site's number counts its element's sites in the structure's order.", "The gradients are those of the magnetic state, whose order, uneven filling of the orbitals or slight distortion can give a site a gradient or an asymmetry that the structure's symmetry forbids. Where it makes a site's atoms differ, the largest is given. An NQR line leaves out the hyperfine field of that order, which would split it.", "The remaining notes are on the crystal's structure and ground state.", "r²SCAN can give a metal moments that are too large, or that the real one lacks, and can choose the wrong order."], "caution": "Some of these results are doubtful; see the notes after them.", "values": {"sites": {"La": {"Vzz_1e21_V_per_m2": -2.08, "asymmetry": 0.0, "Vzz_axis": "along c", "isotope": "139La", "quadrupole_coupling_size_MHz": 10.4, "highest_NQR_line_MHz": 2.22}, "Zr": {"Vzz_1e21_V_per_m2": 2.12, "asymmetry": 0.0, "isotope": "91Zr", "quadrupole_coupling_size_MHz": 9.04, "highest_NQR_line_MHz": 2.71}, "Zn1": {"Vzz_1e21_V_per_m2": 3.17, "asymmetry": 0.0, "isotope": "67Zn", "quadrupole_coupling_size_MHz": 9.35, "highest_NQR_line_MHz": 2.81}, "Zn2": {"Vzz_1e21_V_per_m2": -3.29, "asymmetry": 0.0, "isotope": "67Zn", "quadrupole_coupling_size_MHz": 9.71, "highest_NQR_line_MHz": 2.91}, "Zn3": {"Vzz_1e21_V_per_m2": 2.59, "asymmetry": 0.24, "isotope": "67Zn", "quadrupole_coupling_size_MHz": 7.63, "highest_NQR_line_MHz": 2.26}}}, "structure": {"cell": {"a": 5.299, "c": 25.307}, "sites": [["La", "3a", 0, 0, 0], ["Zr", "6c", 0, 0, 0.1455], ["Zn", "3b", 0, 0, 0.5], ["Zn", "6c", 0, 0, 0.3356], ["Zn", "18h", 0.1629, 0.8371, 0.2475]], "relaxed_in": "r²SCAN", "starting_structure": "a calculated one from the Alexandria database"}, "ground_state": {"method": "r²SCAN", "program": "dft", "energy_above_hull_meV_per_atom": 4, "magnetic_order": "ferromagnetic"}, "notes_on_the_results": {"notes": ["At Zr, Zn1, Zn2 and Zn3, a coarser mesh of k-points may change the gradient by up to a quarter, or by 0.04 × 10²¹ V/m² where it is small."]}, "run_times": {"this_property": ["r²SCAN single point with electric field gradients, 2 runs (12 atoms, spin-polarised): 26 s (500 k-points) and 39 s (864 k-points) on 16 vCPUs (AMD EPYC)."]}}